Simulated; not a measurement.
{"fragment": "Ru(EtCp)2", "formula": "RuC14H18", "covered_by": "O*, 10 in the cell, or 5.9 a nm²", "abbreviations": {"EtCp": "ethylcyclopentadienyl, C7H9"}, "face": "Ru(10-15)", "about": "Part of a network of reactions for the thermal atomic layer deposition of Ru on itself. The slab was cut from the crystal at rev-vdW-DF2's lattice (a = 2.711, c = 4.276 Å), and is 7.2 Å thick, with its lowest 50% of atoms held. It has narrow (0001) terraces, between steps of both close-packed sorts. In rev-vdW-DF2's tests of this slab with Cl, CO and an adatom, a finer k-mesh than the energies' moved an energy of adsorption by up to 0.01 eV (0.6%), a wider cell (where the site was the same) by 0.01 eV (0.6%), and more held layers by 0.13 eV (7.0%), where the percentages are of those energies' mean size.", "method": "Plane-wave PAW DFT in our DFT code. rev-vdW-DF2 made the structures and vibrations, from starts that learned potentials proposed, and r²SCAN+rVV10, optB88-vdW and RPBE are single points on those structures. optB88-vdW is close kin to rev-vdW-DF2, so their agreement shows little. RPBE has no dispersion, so it binds large fragments too weakly, to the slab and to each other. A star marks what is adsorbed. Energies are electronic, with no zero-point energy unless they say so. PET-MAD ran with D3 dispersion. The slab is Ru100, with its lowest 50 atoms held, in a cell of 1.69 nm² by 27.5 Å, with a dipole correction. Its k-mesh is 2×2 shifted for structures and 2×2 shifted for energies, which are extrapolated from a Gaussian smearing of 0.2 eV. Each energy had a search for lower electronic states. rev-vdW-DF2's also tested for a magnet, and the other methods have spin only where it found one. In a bond or a structure the slab's atoms are marked (s) and the layer's (l), and z is from the slab's highest atom under the layer alone. Atoms count as bonded within 1.22 times the sum of their covalent radii plus 0.1 Å, and hollows of different stacking aren't told apart. Wavenumbers are with the slab held still, so by the reduced mass the stretch of a bond to one of its atoms is too low, by up to about half where that atom is much the lighter. The layer is held still too, so the stretch of a heavy atom's bond to one of its light atoms can be several times too low. The layer's copies are spectators, and whatever the equation names is added to them. Every structure has that same count, which stay whole on the slab but are arranged anew, and its energy is taken against the layer alone, as its own search arranged it, which needn't be the lowest way. What is added can squeeze the spectators into the rest of a small cell, which can cost more than on a wide face at this coverage. Only a metal atom that is added, bare or in a complex, may bond to spectators, and not if one of its ligands is their like. Any other bond to one counts as another species, and so as another step. Whether such a layer would form, or last at a process's temperature, isn't tested here.", "the_layer_alone_in_rev-vdW-DF2": {"copies_by_their_bonds": {"O to 3 Ru": 8, "O to 2 Ru": 2}}, "known_errors": ["Against 9 binding energies of H, O and small molecules on Ru, Rh and Ir, derived from measurements, the mean absolute error was 0.33 eV (29% of the mean size) in rev-vdW-DF2, 0.49 (43%) in r²SCAN+rVV10, 0.33 (29%) in optB88-vdW and 0.29 (25%) in RPBE. In rev-vdW-DF2, all of them were too strong. RPBE's error is mostly that of NH₃ and two alkanes, which it binds too weakly or not at all. In rev-vdW-DF2, 7 differences between them of over 0.2 eV (0.61 on average) were 25% off, and 100% had the right sign. So rev-vdW-DF2 missed our pass mark (0.2 eV and 25%, with differences under 50% off and 85% right in sign). Trends between faces are barely tested. No measured case had a halogen, a precursor or a large ligand, or was on Mo or a compound.", "In all 26 whole reactions that were checked against tabulated enthalpies (of metal halides, carbonyls and RuO₄), all four methods put the way from the gaseous precursor to the film too far uphill, by a mean 1.6 to 1.9 eV a molecule (47% to 57% of the mean size). Their spread doesn't show this error, and how it's shared among the steps is unknown.", "That check is of clean faces. Among spectators only two values were checked, water's binding among O on Ru and CO's barrier to burning among O on Rh (with 0.44 of a layer, against the measured 0.5), and the mean absolute error was 0.18 eV (20% of the mean size) in rev-vdW-DF2, 0.33 (37%) in r²SCAN+rVV10, 0.18 (21%) in optB88-vdW and 0.27 (30%) in RPBE. These are too few for a pass.", "A lower arrangement may exist. A fragment that is no step's reactant has seldom had such a start.", "Of 161 random states and tops on covered faces, a search twice as long from another seed found one lower by over 0.1 eV for 29 (18%), by 1.12 eV at most, and only a higher one for 25. It found one for 1 of the 2 that had none.", "In 14 random cases with no spin in the narrower cells, VASP's r²SCAN+rVV10 gave the saddles' heights over their two ends within 0.008 eV of this program's on average (1.0% of their mean size), and 0.04 eV at worst."], "search": "The learned potential PET-MAD relaxed 56 starts, and then 48 changes to the lowest. The starts brought the free molecule down onto the layer or into a hole in it, or took its poses from the clean face, so a lower form may lie behind a barrier. One more had DFT's state on the clean face, held while the spectators settled. Another learned potential relaxed the lowest again. DFT relaxed 5 of the proposed structures.", "reaction": "Ru(EtCp)2(g) → Ru(EtCp)2*", "its_energy_eV": {"covered": {"rev-vdW-DF2": -2.08, "r²SCAN+rVV10": -2.39, "optB88-vdW": -2.27, "RPBE": 0.81, "range": "3.20 eV, 170% of their mean size (0.31 eV without RPBE)", "signs": "differ, but only by RPBE's"}, "clean": {"rev-vdW-DF2": -3.07, "r²SCAN+rVV10": -3.64, "optB88-vdW": -2.86, "RPBE": 0.29}}, "rise_from_the_clean_face_eV": {"rev-vdW-DF2": 0.99, "r²SCAN+rVV10": 1.25, "optB88-vdW": 0.59, "RPBE": 0.52, "range": "0.73 eV, 87% of their mean size (0.66 eV without RPBE)", "signs": "agree"}, "entrance": "PET-MAD pressed the molecule through the layer onto the slab and lifted it off in several ways, and DFT relaxed only the highest point of the lowest one or two, with the height of its centre held and springs that keep its bonds from stretching far, which can raise it. A point whose layer then moved by over 0.8 Å is passed over, so the easiest way in may be lower. It lay 3.4 Å from the slab, and at -0.50 eV against the free molecule in rev-vdW-DF2. So no clear barrier over the gas was seen, but the potential may hide one further in.", "in_rev-vdW-DF2": {"bonded": "Ru to 3 Ru; C to 1 Ru (×5)", "bonded_on_the_clean_face": "Ru to 5 Ru; C to 1 Ru (×3); C to 2 Ru (×2); H to 1 Ru", "bonds_to_the_slab_Å": {"Ru1–Ru(s)": [2.56, 2.65, 2.91], "C25–Ru(s)": [2.33], "C26–Ru(s)": [2.19], "C28–Ru(s)": [2.3], "C30–Ru(s)": [2.33], "C32–Ru(s)": [2.21]}, "own_bonds_Å": {"C2–C6": 1.54, "Ru1–C9": 2.25, "C6–C9": 1.49, "Ru1–C10": 2.21, "C9–C10": 1.43, "Ru1–C12": 2.19, "C10–C12": 1.44, "Ru1–C14": 2.2, "C12–C14": 1.43, "Ru1–C16": 2.22, "C9–C16": 1.44, "C14–C16": 1.43, "C18–C22": 1.52, "C22–C25": 1.5, "Ru1–C26": 2.31, "C25–C26": 1.5, "Ru1–H27": 1.9, "C26–H27": 1.16, "C26–C28": 1.46, "C28–C30": 1.45, "C25–C32": 1.43, "C30–C32": 1.43}, "bader_charge_e": 0.22, "bader_charges_e": {"Ru1": 0.42, "C2": 0.03, "C6": 0.06, "C9": -0.06, "C10": -0.11, "C12": -0.1, "C14": -0.07, "C16": -0.11, "C18": 0.03, "C22": 0.06, "C25": -0.08, "C26": -0.23, "C28": -0.12, "C30": -0.11, "C32": -0.11}, "work_function_eV": {"the_layer_alone": 5.87, "with_it": 4.46}, "wavenumbers_cm-1": "44 67 73 77 84 106 109 116 127 145 164 173 192 217 224 235 237 248 312 324 345 368 376 433 444 514 556 559 588 616 647 713 754 761 771 799 809 821 834 836 854 871 888 901 905 955 958 987 998 1003 1022 1026 1036 1044 1046 1051 1063 1094 1188 1194 1209 1213 1234 1240 1284 1304 1319 1344 1352 1356 1366 1367 1374 1393 1400 1428 1438 1439 1441 1446 1461 2399 2750 2882 2944 2947 2974 2978 3010 3014 3015 3021 3054 3087 3111 3123 3130 3144 3156", "to_the_nearest_spectators_Å": ["H31–O(l) 2.19", "H23–O(l) 2.23", "H20–O(l) 2.50"], "structure_Å": "Ru1 0.00 0.00 1.70; C2 4.13 1.51 3.39; H3 5.19 1.26 3.25; H4 3.98 2.55 3.05; H5 3.90 1.47 4.47; C6 3.24 0.54 2.60; H7 3.51 0.56 1.52; H8 3.42 -0.49 2.93; C9 1.80 0.89 2.73; C10 0.87 0.38 3.70; H11 1.09 -0.41 4.41; C12 -0.38 1.08 3.56; H13 -1.28 0.93 4.15; C14 -0.23 2.04 2.51; H15 -0.99 2.73 2.17; C16 1.10 1.91 1.99; H17 1.53 2.52 1.20; C18 2.69 -4.23 3.14; H19 3.63 -3.93 3.63; H20 2.96 -4.73 2.20; H21 2.19 -4.97 3.79; C22 1.81 -3.01 2.89; H23 2.36 -2.26 2.31; H24 1.58 -2.53 3.87; C25 0.50 -3.28 2.22; C26 -0.54 -2.24 1.97; H27 -0.72 -1.41 2.76; C28 -1.76 -2.94 1.60; H29 -2.77 -2.56 1.71; C30 -1.44 -4.36 1.59; H31 -2.19 -5.14 1.50; C32 -0.14 -4.56 2.13; H33 0.27 -5.51 2.48; Ru(s) 0.22 0.63 -0.86; Ru(s) -2.22 0.76 -0.01; Ru(s) -0.99 -1.56 -0.07; Ru(s) 0.24 -4.03 0.03; O(l) -3.90 -6.25 0.71; O(l) 3.16 -2.33 0.23; O(l) 4.50 -4.76 0.24"}, "doubts": ["Some of these results are doubtful; see the notes after them."], "notes_on_the_results": {"doubts": ["Ru(EtCp)2* has a ring that lies on the surface, and holds its Ru by only one carbon, so it's well on the way to splitting.", "In rev-vdW-DF2 1 of 5 starts of Ru(EtCp)2* didn't stay as they were. The lowest of those became Ru(EtCp)* + (EtCp)*, 1.00 eV below the given state, which may be short-lived.", "Ru(EtCp)2* on the clean face has a ring that lies on the slab, and holds its Ru by only one carbon, so it's well on the way to splitting."]}, "run_times": ["a search for a fragment's layers with the learned potential PET-MAD (140 atoms): 4,876 s on 16 vCPUs (AMD EPYC).", "anneals by molecular dynamics, and relaxations with a learned potential, and not DFT (110 atoms): 48 s on one shared H100.", "relaxations with a learned potential, and not DFT, 2 runs (110 to 143 atoms): 1 to 2 s each on one shared H100.", "rev-vdW-DF2 relaxation of a slab in our DFT code, 10 runs (110 to 143 atoms): 116 to 3,113 s each on 16 vCPUs (AMD EPYC, Intel Xeon).", "rev-vdW-DF2 single point on a slab in our DFT code, with a search for lower electronic states, 7 runs (110 to 143 atoms): 52 to 1,119 s each on 16 vCPUs (AMD EPYC, Intel Xeon).", "a search for a fragment's poses with the learned potential PET-MAD (133 atoms): 1,521 s on 16 vCPUs (AMD EPYC).", "a search for a fragment's poses among spectators with the learned potential PET-MAD (143 atoms): 1,187 s on 16 vCPUs (AMD EPYC).", "a search for spectators' places around a held fragment with the learned potential PET-MAD (143 atoms): 127 s on 16 vCPUs (AMD EPYC).", "r²SCAN+rVV10 single point on a slab in our DFT code, with a search for lower electronic states, 3 runs (110 to 143 atoms): 303 to 564 s each on 16 vCPUs (AMD EPYC).", "optB88-vdW single point on a slab in our DFT code, with a search for lower electronic states, 4 runs (110 to 143 atoms): 102 to 1,551 s each on 16 vCPUs (AMD EPYC, Intel Xeon).", "RPBE single point on a slab in our DFT code, with a search for lower electronic states, 4 runs (110 to 143 atoms): 84 to 714 s each on 16 vCPUs (AMD EPYC, Intel Xeon).", "rev-vdW-DF2 force constants of an adsorbate by finite differences in our DFT code, 6 runs (143 atoms): 1,621 to 4,129 s each on 16 vCPUs (AMD EPYC, Intel Xeon).", "rev-vdW-DF2 relaxation with a molecule's height held in our DFT code, with the learned potential PET-MAD choosing the steps, 2 runs (143 atoms): 1,094 to 2,061 s each on 16 vCPUs (AMD EPYC, Intel Xeon).", "a run of our DFT code that needed more memory (143 atoms): 10,255 s on 16 vCPUs (AMD EPYC).", "r²SCAN+rVV10 single point on a slab in our DFT code, with a search for lower electronic states (143 atoms): 10,557 s on 32 vCPUs (Intel Xeon)."]}